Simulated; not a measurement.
{"what": "The least recoil energy that knocks H off a surface, as in sputtering and in the ion step of plasma atomic layer etching", "surface": "bare Cu(111), then modified (added H: 1 in the cell, or 1.5 per nm²)", "kick": "It's given to the H atom, along the outward normal.", "series": "Other records change the material, its ending, the modifier, its coverage, the kicked atoms or the angle.", "method": "Born–Oppenheimer molecular dynamics in plane-wave PAW DFT, with r²SCAN in VASP, a cutoff of 400 eV and no dipole correction. It has a shifted 2×2 mesh, Gaussian smearing of 0.2 eV, whose free energy it follows, and the PAW files Cu and H.", "search": "The kicked atoms are given one common velocity, and the rest start still, at 0 K. Velocity Verlet moves them on VASP's forces, with no thermostat and a time step that keeps each move under about 0.1 Å. As bonds stretch, the electrons are solved again from spin-polarised starts, and a lower state is taken. A trial near the threshold then goes back to about where that state became the lower. The energy that it still gains is added to the outward motion of the kicked atoms and their ligands. A trial ends once the leading atom has turned back, or has come clear, with whatever it carries, by 2.5 Å more than the covalent radii's sum and at least 4 Å, or by 0.8 Å less once it's over the whole slab and pulled by under 0.2 eV/Å. One that does neither in 1.6 ps or 700 steps, or that nears the slab's next image, counts as not leaving. One that is clear counts as leaving if it has energy to spare. That is its kinetic energy along the normal, less the binding that remains and the numerical drift of the total energy, of which a hot molecule, or one with atoms that weren't kicked, is charged only its rise's share. The binding comes from the slab and the fragment calculated apart, each neutral and as it stands. Kicks are tried until one that takes it off and one that doesn't lie within 6%. That assumes that a stronger kick never does less, which can fail where the atom runs into others or can take them with it. Where that seemed likely, a weaker kick was tried too.", "limits": "This is one site and one direction, and counts only the first flight. What leaves is taken to be neutral, and the electrons stay in their lowest state that was found. Their total spin is free to change, which a real flight may be too quick for, and would then cost more. There are no vibrations, which would spread the threshold, and no spin–orbit coupling, which would lower it for a heavy open-shell atom. It isn't the ion energy at which sputtering begins, since an ion passes on only part of its energy, and that has to be turned outwards.", "check_against_measurements": "Three thresholds in r²SCAN were checked against electron-beam damage. A threshold's largest part is the energy to free an atom, which was checked by 24 elements' cohesive energies, without zero-point or spin–orbit terms. In r²SCAN those are a mean of 0.36 eV (6%) off, and the differences between elements 0.51 eV (25%), of which 94% have the right sign. The three thresholds meet the marks that were set beforehand, but those differences miss theirs, of 20%, so a comparison between elemental solids is rough. Its bonds to other elements weren't checked.", "slab": "Cu₆₀H, over 66 Å². The slab was cut from the bulk crystal, with 5 atomic layers. The lowest 2 are held at the bulk's places. The modified layer is the lowest, in r²SCAN+rVV10 in our DFT code, of those that learned potentials proposed after 7,068 trial structures. A plasma leaves a layer that is less ordered, and often thicker. Its lattice is r²SCAN+rVV10's, from our DFT code. Its free atoms were relaxed in r²SCAN in VASP, to a largest force of 0.03 eV/Å.", "threshold_in_r²SCAN": {"eV": 2.65, "between_eV": [2.577, 2.719], "found": "where the spare energy vanishes, by interpolation", "the_H_leaves_just_above_it_as": "H", "ratio_to_the_frozen_removal_energy": 1.0}, "the_kicked_atoms": {"about": "In r²SCAN, before the kick. Bonds are judged by distance, up to 1.25 times the covalent radii's sum, but none is counted between a compound's cations, and only one for an H on a non-metal. Bader's charges scatter by about 0.1 e between like atoms.", "kicked_mass_Da": 1.0, "depth_of_the_H_under_the_highest_atom_Å": 0.0, "bonds_to_the_rest_Å": {"H–Cu": [1.73, 1.73, 1.74]}, "Bader_charges_e": {"the_kicked_H": -0.27, "mean_of_the_atoms_that_hold_it": {"Cu": 0.07}}}, "frozen_removal_energy": {"about": "The energy to take the kicked atoms far away with every atom frozen, theirs and the slab's, as single points on the r²SCAN structure. The slab and the free atoms are each neutral, and each the lowest that a few starting spins led to. The other methods start from r²SCAN's electronic states, and only rVV10 has long-range dispersion. Nothing relaxes, so it's more than a desorption energy.", "eV": {"r²SCAN": 2.65, "r²SCAN+rVV10": 2.68, "PBEsol": 2.72, "RPBE": 2.31}, "the_methods": "agree that it costs energy", "spread_eV": 0.41, "spread_%_of_r²SCAN's": 15.6, "moments_in_r²SCAN_μB": {"free H": 1, "the slab that is left": 0.0}}, "trials_in_r²SCAN": [{"kick_eV": 2.577, "outcome": "H comes clear, but would fall back", "after_fs": 33, "steps_calculated": 30, "highest_rise_Å": 2.34, "kinetic_energy_along_the_normal_eV": 0.0, "binding_that_remains_eV": 0.1, "spare_eV": -0.08, "gained_by_changes_of_spin_state_eV": 0.02, "drift_of_the_total_energy_%_of_the_kick": -0.7}, {"kick_eV": 2.719, "outcome": "H leaves", "after_fs": 21, "steps_calculated": 27, "highest_rise_Å": 2.36, "kinetic_energy_along_the_normal_eV": 0.14, "binding_that_remains_eV": 0.09, "spare_eV": 0.07, "gained_by_changes_of_spin_state_eV": 0.02, "drift_of_the_total_energy_%_of_the_kick": -0.6}, {"kick_eV": 4.003, "outcome": "H leaves", "after_fs": 11, "steps_calculated": 26, "highest_rise_Å": 2.32, "kinetic_energy_along_the_normal_eV": 1.44, "binding_that_remains_eV": 0.1, "spare_eV": 1.35, "gained_by_changes_of_spin_state_eV": 0.03, "drift_of_the_total_energy_%_of_the_kick": -0.4}], "the_slowest_flight_that_left": {"about": "In r²SCAN, after the kick of 2.719 eV. The rise, the kinetic energy and the pull are along the normal, for the centre of mass of the kicked atoms with any ligands that hung on them, less any that have broken away. Their moment is that within the PAW spheres, which hold only part of it.", "columns": ["fs", "rise_Å", "kinetic_energy_eV", "the_cell's_potential_energy_eV", "pull_back_eV_per_Å", "moment_μB"], "rows": [[2.43, 0.54, 2.2, 0.51, 1.66, 0.0], [5.37, 1.06, 1.23, 1.48, 1.85, 0.0], [9.68, 1.58, 0.47, 2.23, 0.83, 0.28], [15.17, 2.01, 0.23, 2.47, 0.35, 0.34]], "hardest_pull_eV_per_Å": 1.91, "at_a_rise_of_Å": 0.89, "as_H_comes_clear": {"angle_from_the_normal_deg": 2, "kinetic_energy_of_its_sideways_motion_eV": 0.0, "kinetic_energy_of_the_slab_eV": 0.01, "largest_move_of_an_atom_of_the_slab_Å": 0.01}}, "least_energy_of_a_particle_that_could_give_the_kick": {"about": "By the kinematics of one elastic head-on collision, from the r²SCAN threshold. They hold only for one direct hit from behind the atom, as by an electron that has crossed a thin foil, and aren't thresholds for a plasma's ions.", "an_ion_eV": {"He": 4.13, "Ne": 14.6, "Ar": 27.6, "Kr": 56.5, "Xe": 87.8}, "an_electron_keV": 1.22}, "tests_of_the_method": {"The frozen removal energy in r²SCAN on a shifted 4×4 mesh": {"eV": 2.65, "difference_eV": 0.01, "difference_%": 0.2}}, "structure": {"about": "In Å, with atoms counted from 0.", "cell": [[8.721, 0.0, 0.0], [-4.36, 7.553, 0.0], [0.0, 0.0, 23.2]], "symbols": ["Cu", "Cu", "Cu", "Cu", "Cu", "Cu", "Cu", "Cu", "Cu", "Cu", "Cu", "Cu", "Cu", "Cu", "Cu", "Cu", "Cu", "Cu", "Cu", "Cu", "Cu", "Cu", "Cu", "Cu", "Cu", "Cu", "Cu", "Cu", "Cu", "Cu", "Cu", "Cu", "Cu", "Cu", "Cu", "Cu", "Cu", "Cu", "Cu", "Cu", "Cu", "Cu", "Cu", "Cu", "Cu", "Cu", "Cu", "Cu", "Cu", "Cu", "Cu", "Cu", "Cu", "Cu", "Cu", "Cu", "Cu", "Cu", "Cu", "Cu", "H"], "positions": [[-1.454, 2.518, 2.0], [-1.454, 5.035, 2.0], [-3.634, 6.294, 2.0], [0.727, 1.259, 2.0], [0.727, 3.776, 2.0], [2.907, 0.0, 2.0], [2.907, 2.518, 2.0], [2.907, 5.035, 2.0], [0.727, 6.294, 2.0], [5.087, 1.259, 2.0], [5.087, 3.776, 2.0], [7.267, 0.0, 2.0], [-0.727, 1.259, 4.056], [-0.727, 3.776, 4.056], [-2.907, 5.035, 4.056], [1.454, 0.0, 4.056], [1.454, 2.518, 4.056], [-0.727, 6.294, 4.056], [3.634, 1.259, 4.056], [3.634, 3.776, 4.056], [1.454, 5.035, 4.056], [5.814, 0.0, 4.056], [5.814, 2.518, 4.056], [3.634, 6.294, 4.056], [-0.001, 0.003, 6.107], [0.002, 2.516, 6.129], [-2.183, 3.773, 6.108], [-2.18, 6.293, 6.103], [2.178, 1.261, 6.109], [0.003, 5.035, 6.107], [4.364, -0.001, 6.109], [4.361, 2.517, 6.124], [2.181, 3.777, 6.121], [2.179, 6.294, 6.129], [6.541, 1.259, 6.121], [4.359, 5.031, 6.108], [-3.634, 6.296, 8.156], [0.733, 1.249, 8.211], [-1.453, 2.522, 8.194], [-1.451, 5.036, 8.156], [2.908, 0.002, 8.158], [0.728, 3.782, 8.192], [0.715, 6.294, 8.211], [5.087, 1.258, 8.191], [2.906, 2.517, 8.191], [2.911, 5.037, 8.194], [7.272, 0.004, 8.192], [5.094, 3.789, 8.205], [-2.905, 5.038, 10.256], [1.453, -0.008, 10.275], [-0.729, 1.255, 10.243], [-0.722, 3.764, 10.229], [-0.733, 6.29, 10.275], [1.452, 2.514, 10.237], [1.451, 5.031, 10.243], [5.812, -0.003, 10.236], [3.637, 1.264, 10.228], [3.631, 3.774, 10.237], [3.621, 6.292, 10.229], [5.814, 2.514, 10.237], [-2.181, 6.292, 11.22]], "held_atoms": [0, 1, 2, 3, 4, 5, 6, 7, 8, 9, 10, 11, 12, 13, 14, 15, 16, 17, 18, 19, 20, 21, 22, 23], "kicked_atoms": [60], "direction_of_the_kick": [0, 0, 1], "moves_of_over_0.2_Å_by_the_end_of_the_trial_at_2.719_eV": {"H 60": [0.01, 0.02, 2.36]}}, "run_times": ["r²SCAN relaxation in VASP (61 atoms): 2,355 s on 32 vCPUs (AMD EPYC).", "single point in VASP (r²SCAN), 7 runs (60 to 61 atoms): 512 to 1,431 s each on 32 vCPUs (AMD EPYC, Intel Xeon).", "single points of a free atom or molecule in VASP, in several spin states (r²SCAN) (1 atoms): 19 s on 16 vCPUs (Intel Xeon).", "a leg of a r²SCAN trajectory in VASP, 3 runs (61 atoms): 2,499 to 3,290 s each on 32 vCPUs (AMD EPYC, Intel Xeon).", "single points in VASP (r²SCAN, r²SCAN+rVV10, PBEsol, RPBE), 2 runs (60 to 61 atoms): 352 to 370 s each on 32 vCPUs (AMD EPYC).", "single points of a free atom or molecule in VASP, in several spin states (r²SCAN, r²SCAN+rVV10, PBEsol, RPBE) (1 atoms): 44 s on 16 vCPUs (Intel Xeon).", "r²SCAN single point in VASP, with Bader's charges by critic2 (61 atoms): 464 s on 32 vCPUs (AMD EPYC)."]}